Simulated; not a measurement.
{"property": "formation energy and charge levels of a defect in a 2D semiconductor or insulator", "host": "monolayer MoTe₂ (2H)", "formula": "MoTe2", "defect": "Fe on a site of Mo beside a vacancy on a site of Te", "symbol": "Fe_Mo–v_Te", "series": ["Atoms on a site of Mo, beside a vacancy on a site of Te, in monolayer MoTe₂, with what is put in changing", "Monolayers with Fe on the site of a cation beside a vacancy on the site of an anion, with the host changing"], "method": "Plane-wave PAW DFT in our DFT code, on a free-standing monolayer that repeats only in its plane, with no symmetry and no vibrations. r²SCAN+rVV10 made 128 rough relaxations in a cell of 36 sites at one k-point, from different sites, remade bonds, random moves and net spins, and from the lowest neutral shapes among 120 relaxations in the learned potential PET-MAD and in another. r²SCAN+rVV10 relaxed the lowest few at each charge in the main cell of 108 sites at Γ, and HSE06, which has no dispersion here, relaxed the lowest few of those, and each charge's shape at the next. r²SCAN+rVV10 also tried HSE06's lowest. rev-vdW-DF2 relaxed only r²SCAN+rVV10's lowest, or failing that HSE06's. Each of these three functionals has its own lattice, which is held. Forces were brought under 0.025 eV/Å. The charges from −2 to +2 were tried. The screened hybrid is a single point on HSE06's structure. It is r²SCAN with a share of exact exchange that follows the sheet's calculated screening, from 5% at short range to 100% at long range. Spin–orbit coupling is only in the values that name it, which are single points with any moment along the normal. Each listed charge's lowest state in the main cell was tested by our DFT code's search for lower electronic states. A charged cell is corrected to a lone defect by our own form of the dielectric-slab correction (after Komsa and others, Phys. Rev. X 4, 031044), with r²SCAN+rVV10's static polarisabilities and the far atoms' potentials.", "lab_check_and_known_error": "This kind missed its lab check for levels, sites and ionisation energies, and passed it for the type of doping. The levels were measured by tunnelling in Mo and W dichalcogenides on substrates, while these sheets are free, and are themselves uncertain by 0.1 to 0.35 eV. With spin–orbit shifts added, HSE06's one-electron levels missed 21 measured depths by 0.30 eV on average (14% of the gap, against a mark of 10%), mostly by being shallower, and ordered 87% of clearly different pairs rightly. Its charge transition levels missed 12 by 0.29 eV (15%), the screened hybrid's by 0.27 (14%), and both ordered only 55% rightly. HSE06 had the measured type of doping in 24 of 26 cases, and the site, shape or spin in 10 of 14, some of them measured on thicker crystals, and two hosts' ionisation energies missed by 3% on average. Before doubtful measurements were set aside those were 25 of 29, 10 of 15 and, for three hosts, 6%. No formation energy was checked against a measurement. In r²SCAN+rVV10, and mostly in Mo and W dichalcogenides, a cell about twice as large moved formation energies and levels by 0.02 eV on average (under 1% of the mean energy or gap), though a shallow carrier's can move by 0.2. In that functional VASP repeated 49 formation energies to 0.02 eV on average (0.7% of their mean size), and 99 levels to under 0.01 eV (0.3% of the gap). In 59 cases from across this kind, a search with three times the starts found an HSE06 state that was over 0.1 eV lower (4% of a typical gap) at 10 of 195 charges, by up to 0.85 eV, though at none in a Mo or W dichalcogenide.", "definitions": "A defect counts as named while its guests stay near their sites and no other atom leaves its own by most of a bond. Other defects of the same atoms, such as swaps, weren't searched in full. Charge transition levels are thermodynamic, between the lowest shapes and spins found at each charge, and include the weakly screened energy of charging a sheet in vacuum. Of the band gaps, only the screened hybrid's and G₀W₀'s have that energy too, so a level just beyond another method's edge (a negative depth) can be inside a free sheet's gap. The screened hybrid's depths can be a few tenths of an eV too large, as its gap is mostly wider than G₀W₀'s and lacks spin–orbit coupling. A substrate or a dielectric would narrow the gap, and make donors and acceptors shallower. A carrier spreads over the cell if its mean weight on the outer half of the atoms is over 60% of that on all. A charge that is only such a carrier isn't counted, and a method that doesn't hold a charge has no value for its levels. A defect that is positive at mid-gap acts as a donor, and one that is negative as an acceptor, while a neutral one may still be a deep trap. There two charges are given where a level lies within 0.1 eV, and a neutral defect's spread carrier counts as given up. The screening length is 2π times the in-plane polarisability. One-electron levels are Kohn–Sham eigenvalues above that method's valence band, aligned by the far atoms with no charge correction. They're among the ten bands on either side of the last filled one, less those that spread over the cell. Without spin or spin–orbit coupling each holds two electrons. HSE06's solid reservoirs have r²SCAN+rVV10's cells, which are scaled to its own minimum unless they hold layers, chains or molecules. In a limit that is rich in one of the host's elements, the monolayer sets the other's, and no further compound is considered. A method in which the monolayer is unstable against its elements has no such limits. Heights count from the bent sheet, and nearest atoms are in Å from the defect's middle, with z along the normal. Moments are Hirshfeld's. A small v is a vacancy.", "notes": ["The functionals differ over magnetic metals, and HSE06 suits them least, so formation energies from metallic Fe are less sure, though the levels don't rest on that. In HSE06, r²SCAN+rVV10 and rev-vdW-DF2 that metal has 2.9, 2.6 and 2.1 μB, and a cohesion of 3.3, 4.9 and 5.0 eV an atom.", "Fe_Mo–v_Te(+1) has opposed moments in HSE06, which favours them, so it may be a broken-symmetry stand-in for the true spin state. Its largest moment is 2.9 μB there, and 2.5 in r²SCAN+rVV10.", "Fe_Mo–v_Te(0) has opposed moments in HSE06, which favours them, so it may be a broken-symmetry stand-in for the true spin state. Its largest moment is 2.8 μB there, and 2.4 in r²SCAN+rVV10.", "Fe_Mo–v_Te(-1) is counted, in r²SCAN+rVV10 and the runs that start from it, with a net spin of 1 μB.", "Fe_Mo–v_Te(-1) has opposed moments in HSE06, which favours them, so it may be a broken-symmetry stand-in for the true spin state. Its largest moment is 2.7 μB there, and 2.2 in r²SCAN+rVV10.", "Fe_Mo–v_Te(-2) has opposed moments in HSE06, which favours them, so it may be a broken-symmetry stand-in for the true spin state. Its largest moment is 2.9 μB there, and 2.6 in r²SCAN+rVV10.", "In HSE06 the level to the charge +2 lies well inside the valence band, and isn't listed.", "In the screened hybrid the charge -2 is stable over less than 0.15 eV, which is within the method's error."], "host_values": {"lattice_constants_Å": {"HSE06": [3.512], "r²SCAN+rVV10": [3.54], "rev-vdW-DF2": [3.538]}, "bonds_in_HSE06_Å": {"Mo–Te": [2.7]}, "band_gap_eV": {"HSE06": 1.57, "screened hybrid": 1.9, "r²SCAN+rVV10": 1.17, "rev-vdW-DF2": 1.11, "r²SCAN+rVV10 with spin–orbit coupling": 1.04, "G₀W₀ from r²SCAN, on HSE06's structure": 1.67}, "valence_band_from_the_vacuum_eV": {"HSE06": -5.22, "screened hybrid": -5.4, "r²SCAN+rVV10": -5.08, "rev-vdW-DF2": -5.08, "r²SCAN+rVV10 with spin–orbit coupling": -4.95}, "static_screening_length_in_r²SCAN+rVV10_Å": 67.6, "carriers_trapped_by_the_perfect_sheet": {"about": "In the same cells and methods, the sheet with no defect was searched for a pair of holes or of electrons that traps itself, from joined atoms and broken bonds, and in HSE06 for a single carrier, from a few distortions. A positive depth means that they are lower trapped than in the band, and a negative one that the state is metastable. No barrier to trapping was calculated, and none of this was checked against a measurement.", "states": [{"carriers": "an electron", "structure_in_HSE06": "No bond is made or broken. The largest moment is 0.78 μB, on Mo.", "transition": "(0/-1)", "below_the_conduction_band_eV": {"HSE06": -0.06, "screened hybrid": 0.02}}, {"carriers": "two electrons", "structure_in_HSE06": "No bond is made or broken. The largest moment is 0.80 μB, on Mo.", "transition": "(0/-2)", "below_the_conduction_band_eV": {"HSE06": -0.33, "screened hybrid": -0.24}}]}, "formation_energy_eV_per_formula_unit": {"HSE06": -1.0, "r²SCAN+rVV10": -0.66, "rev-vdW-DF2": -0.53}}, "formation_energy_when_neutral_eV": {"from bcc Fe, bcc Mo and solid Te (P3_121)": {"HSE06": 3.49, "r²SCAN+rVV10": 3.43, "rev-vdW-DF2": 3.44}, "on the two limits": "They are lower bounds, since a guest's own compounds with the host's elements may form first, which can raise them by several eV.", "Mo-rich, with Fe from bcc Fe": {"HSE06": 2.99, "r²SCAN+rVV10": 3.1, "rev-vdW-DF2": 3.18}, "Te-rich, with Fe from bcc Fe": {"HSE06": 2.49, "r²SCAN+rVV10": 2.77, "rev-vdW-DF2": 2.91}}, "energy_to_part_it_into_its_two_neutral_defects_eV": {"HSE06": 1.32, "r²SCAN+rVV10": 1.08, "rev-vdW-DF2": 0.48}, "charge_with_the_Fermi_level_at_mid_gap": {"HSE06": "0 or -1", "screened hybrid": "0", "r²SCAN+rVV10": "0", "rev-vdW-DF2": "0 or -1"}, "charges_stable_within_the_gap": {"HSE06": [1, 0, -1], "screened hybrid": [1, 0, -1, -2]}, "charge_transition_levels": [{"transition": "(+1/0)", "from_the_vacuum_eV": {"HSE06": -5.0, "screened hybrid": -4.96, "r²SCAN+rVV10": -5.04, "rev-vdW-DF2": -5.19, "r²SCAN+rVV10 with spin–orbit coupling": -5.01}, "above_the_valence_band_eV": {"HSE06": 0.21, "screened hybrid": 0.44, "r²SCAN+rVV10": 0.03, "rev-vdW-DF2": -0.11, "r²SCAN+rVV10 with spin–orbit coupling": -0.07}, "below_the_conduction_band_eV": {"HSE06": 1.36, "screened hybrid": 1.47, "r²SCAN+rVV10": 1.14, "rev-vdW-DF2": 1.22, "r²SCAN+rVV10 with spin–orbit coupling": 1.11}}, {"transition": "(0/-1)", "caution": "Some of these results are doubtful; see the notes after them.", "from_the_vacuum_eV": {"HSE06": -4.46, "screened hybrid": -4.31, "r²SCAN+rVV10": -4.36, "rev-vdW-DF2": -4.58, "r²SCAN+rVV10 with spin–orbit coupling": -4.34}, "above_the_valence_band_eV": {"HSE06": 0.76, "screened hybrid": 1.09, "r²SCAN+rVV10": 0.71, "rev-vdW-DF2": 0.5, "r²SCAN+rVV10 with spin–orbit coupling": 0.61}, "below_the_conduction_band_eV": {"HSE06": 0.81, "screened hybrid": 0.81, "r²SCAN+rVV10": 0.46, "rev-vdW-DF2": 0.6, "r²SCAN+rVV10 with spin–orbit coupling": 0.43}, "notes_on_the_results": {"caution": ["At the charge -1, r²SCAN+rVV10 has another shape or spin than HSE06, and rev-vdW-DF2 starts from that."]}}, {"transition": "(-1/-2)", "from_the_vacuum_eV": {"HSE06": -3.59, "screened hybrid": -3.59, "r²SCAN+rVV10": -3.58, "rev-vdW-DF2": -3.36, "r²SCAN+rVV10 with spin–orbit coupling": -3.56}, "above_the_valence_band_eV": {"HSE06": 1.63, "screened hybrid": 1.81, "r²SCAN+rVV10": 1.5, "rev-vdW-DF2": 1.72, "r²SCAN+rVV10 with spin–orbit coupling": 1.39}, "below_the_conduction_band_eV": {"HSE06": -0.06, "screened hybrid": 0.1, "r²SCAN+rVV10": -0.32, "rev-vdW-DF2": -0.61, "r²SCAN+rVV10 with spin–orbit coupling": -0.35}, "notes_on_the_results": {"caution": ["In HSE06 and the screened hybrid the perfect sheet's own level for trapped electrons is deeper than this one or within 0.2 eV of it, so in this step the defect holds them little better, if at all. At the charge -1, r²SCAN+rVV10 has another shape or spin than HSE06, and rev-vdW-DF2 starts from that."]}}], "agreement_of_the_methods": "HSE06, r²SCAN+rVV10 and rev-vdW-DF2 agree on the sign of the formation energy from the elements, and span 0.06 eV, or 2% of the largest. HSE06, screened hybrid, r²SCAN+rVV10 and rev-vdW-DF2 agree on its charge at mid-gap, though a level lies close to there. From the vacuum, the 4 functionals' (+1/0) levels span 0.23 eV, or 15% of HSE06's gap. From the vacuum, the 4 functionals' (0/-1) levels span 0.27 eV, or 17% of HSE06's gap. From the vacuum, the 4 functionals' (-1/-2) levels span 0.23 eV, or 15% of HSE06's gap.", "states": [{"charge": 1, "method": "HSE06", "net_spin_μB": 5, "structure": "One Te lies 1.78 Å inwards and 0.26 Å sideways from a site of Te, with 2 Mo at 2.58 Å and 1 Fe at 2.70 Å. One Fe lies 0.93 Å sideways from a site of Mo, with 5 Te at 2.59 (×4) and 2.70 Å and 2 Mo at 2.87 Å. A site of Te is empty, and around it Mo–Mo is 4.26 Å, against 3.51 Å in the perfect sheet.", "largest_moments_μB": ["Fe 2.89", "Mo 1.20", "Mo 1.19", "Mo -0.42", "Mo -0.42", "Mo -0.37", "Mo 0.29"], "Bader_charges_e": ["Te -0.37", "Fe +0.48"], "one_electron_levels_in_the_gap_eV": {"HSE06": ["0.88: up, empty, 62% on Mo, 32% on Te, 6% on Fe", "1.00: up, empty, 72% on Te, 15% on Fe, 13% on Mo", "1.24: up, empty, 65% on Mo, 34% on Te", "1.34: up, empty, 57% on Te, 42% on Mo", "1.44: up, empty, 65% on Mo, 34% on Te", "0.71: down, empty, 67% on Mo, 29% on Te", "0.93: down, empty, 65% on Mo, 30% on Te, 6% on Fe", "1.41: down, empty, 54% on Mo, 27% on Te, 20% on Fe", "1.44: down, empty, 74% on Mo, 25% on Te", "1.52: down, empty, 60% on Mo, 37% on Te"], "r²SCAN+rVV10 with spin–orbit coupling": ["0.23: empty", "0.48 (×2): empty", "0.72: empty", "0.76: empty", "0.79: empty", "0.82: empty", "0.90: empty", "0.97: empty", "1.02: empty"]}, "charge_correction_eV": 0.66, "nearest_atoms": ["Te 0.00 0.55 0.01", "Fe 0.00 -2.15 0.01", "Mo 2.13 2.01 0.00", "Mo -2.13 2.01 0.00", "Te 1.87 -2.22 1.79", "Te 1.87 -2.22 -1.77", "Te -1.87 -2.22 1.79", "Te -1.87 -2.22 -1.77", "Mo 1.94 -4.27 0.00", "Mo -1.94 -4.27 0.00", "Te 0.00 -5.21 1.71", "Te 0.00 -5.21 -1.71", "Te -1.76 3.84 -1.88", "Te 1.76 3.84 -1.88", "Te -1.77 3.84 1.89", "Te 1.77 3.84 1.89", "Te 3.60 0.78 -1.87", "Te -3.60 0.78 -1.87", "Te 3.60 0.78 1.88", "Te -3.60 0.78 1.88", "Mo 3.67 -1.16 0.00", "Mo -3.67 -1.16 0.00", "Mo 0.00 4.68 0.00"]}, {"charge": 0, "method": "HSE06", "net_spin_μB": 4, "structure": "One Te lies 1.78 Å inwards and 0.26 Å sideways from a site of Te, with 2 Mo at 2.57 and 2.59 Å and 1 Fe at 2.66 Å. One Fe lies 0.90 Å sideways from a site of Mo, with 5 Te at 2.58 (×4) and 2.66 Å and 2 Mo at 2.90 Å. A site of Te is empty, and around it Mo–Mo is 4.23 Å, against 3.51 Å in the perfect sheet.", "largest_moments_μB": ["Fe 2.84", "Mo 1.22", "Mo 1.20", "Mo -0.48", "Mo -0.45", "Mo -0.38", "Mo -0.32"], "Bader_charges_e": ["Te -0.38", "Fe +0.48"], "one_electron_levels_in_the_gap_eV": {"HSE06": ["0.15: up, filled, 68% on Mo, 31% on Te", "0.94: up, empty, 62% on Mo, 32% on Te, 6% on Fe", "1.08: up, empty, 71% on Te, 16% on Fe, 13% on Mo", "1.36: up, empty, 66% on Mo, 34% on Te", "1.43: up, empty, 56% on Te, 42% on Mo", "1.51: up, empty, 60% on Mo, 38% on Te", "0.18: down, filled, 68% on Mo, 29% on Te", "0.92: down, empty, 66% on Mo, 28% on Te, 6% on Fe", "1.44: down, empty, 55% on Mo, 29% on Te, 16% on Fe", "1.55 (×2): down, empty, 64% on Mo, 32% on Te"], "r²SCAN+rVV10 with spin–orbit coupling": ["0.10: filled", "0.49: empty", "0.55: empty", "0.76: empty", "0.86 (×2): empty", "0.91 (×2): empty", "0.98: empty"]}, "nearest_atoms": ["Te 0.01 0.53 0.01", "Fe 0.00 -2.13 0.01", "Te 1.84 -2.23 1.79", "Te 1.84 -2.23 -1.78", "Mo 2.11 2.02 0.00", "Te -1.87 -2.24 1.78", "Te -1.87 -2.24 -1.77", "Mo -2.12 2.02 0.00", "Mo 1.94 -4.28 0.00", "Mo -1.93 -4.28 0.00", "Te -1.76 3.84 -1.89", "Te -1.77 3.85 1.89", "Te 1.76 3.85 -1.88", "Te 1.76 3.85 1.88", "Te 0.00 -5.23 1.71", "Te 0.00 -5.23 -1.70", "Te -3.59 0.77 -1.86", "Te -3.59 0.78 1.87", "Te 3.59 0.77 -1.86", "Te 3.59 0.77 1.86", "Mo 3.63 -1.20 0.00", "Mo -3.66 -1.18 0.00", "Mo -0.01 4.67 0.00"]}, {"charge": -1, "method": "HSE06", "net_spin_μB": 3, "structure": "One Te lies 1.78 Å inwards and 0.15 Å sideways from a site of Te, with 2 Mo at 2.57 Å and 1 Fe at 2.58 Å. One Fe lies 0.71 Å sideways from a site of Mo, with 5 Te at 2.56 (×4) and 2.58 Å and 2 Mo at 3.07 Å. A site of Te is empty, and around it Mo–Mo is 4.26 Å, against 3.51 Å in the perfect sheet. Of the host's atoms, these have drawn together: Mo–Mo from 3.51 to 3.15 Å (×2).", "largest_moments_μB": ["Fe 2.70", "Mo 1.24", "Mo 1.24", "Mo -0.65", "Mo -0.65", "Mo -0.36", "Mo -0.36"], "Bader_charges_e": ["Te -0.36", "Fe +0.50"], "one_electron_levels_in_the_gap_eV": {"HSE06": ["0.10: up, filled, 69% on Mo, 31% on Te", "0.21: up, filled, 69% on Mo, 29% on Te", "1.23: up, empty, 63% on Mo, 31% on Te, 5% on Fe", "1.35: up, empty, 69% on Te, 18% on Fe, 14% on Mo", "1.42: up, empty, 64% on Mo, 36% on Te", "1.56: up, empty, 56% on Te, 41% on Mo", "0.11: down, filled, 70% on Mo, 27% on Te", "0.16: down, filled, 69% on Mo, 28% on Te", "1.23: down, empty, 58% on Mo, 37% on Te, 5% on Fe"], "r²SCAN+rVV10 with spin–orbit coupling": ["0.04: filled", "0.07: filled", "0.11: filled", "0.22: filled", "0.79: empty", "0.88 (×2): empty", "0.95 (×2): empty"]}, "charge_correction_eV": 0.62, "nearest_atoms": ["Te 0.00 0.57 -0.01", "Fe 0.00 -2.01 -0.01", "Te 1.80 -2.34 1.78", "Te -1.80 -2.34 -1.79", "Te 1.80 -2.34 -1.79", "Te -1.80 -2.34 1.78", "Mo 2.13 2.00 0.00", "Mo -2.13 2.00 0.00", "Mo 1.94 -4.39 0.00", "Mo -1.94 -4.39 0.00", "Te -1.76 3.81 1.90", "Te 1.76 3.81 1.89", "Te -1.76 3.81 -1.90", "Te 1.76 3.81 -1.90", "Te 3.57 0.68 1.85", "Te -3.57 0.68 1.85", "Te 3.57 0.68 -1.86", "Te -3.57 0.68 -1.86", "Mo -3.59 -1.29 0.00", "Mo 3.59 -1.29 0.00", "Te 0.00 -5.33 -1.70", "Te 0.00 -5.33 1.70", "Mo 0.00 4.62 0.00"]}, {"charge": -2, "method": "HSE06", "net_spin_μB": 4, "structure": "One Te lies 1.78 Å inwards and 0.30 Å sideways from a site of Te, with 2 Mo at 2.59 Å and 1 Fe at 2.80 Å. One Fe lies 1.08 Å sideways from a site of Mo, with 5 Te at 2.58 (×4) and 2.80 Å and 2 Mo at 2.78 Å. A site of Te is empty, and around it Mo–Mo is 4.15 Å, against 3.51 Å in the perfect sheet.", "largest_moments_μB": ["Fe 2.93", "Mo 1.33", "Mo 1.33", "Mo -0.62", "Mo -0.62", "Mo -0.32", "Te -0.13"], "Bader_charges_e": ["Te -0.37", "Fe +0.52"], "one_electron_levels_in_the_gap_eV": {"HSE06": ["0.15: up, filled, 66% on Mo, 33% on Te", "0.20: up, filled, 67% on Mo, 30% on Te", "0.62: up, filled, 59% on Mo, 36% on Te, 5% on Fe", "1.19: up, empty, 71% on Te, 15% on Fe, 14% on Mo", "1.50: up, empty, 69% on Mo, 31% on Te", "0.20: down, filled, 71% on Mo, 28% on Te", "0.37: down, filled, 66% on Mo, 30% on Te", "1.57: down, empty, 61% on Mo, 28% on Te, 10% on Fe"], "r²SCAN+rVV10 with spin–orbit coupling": ["0.16 (×2): filled", "0.18: filled", "0.39: filled", "0.50: filled", "0.93: empty", "0.98: empty"]}, "charge_correction_eV": 2.54, "nearest_atoms": ["Te 0.00 0.55 -0.01", "Fe 0.00 -2.25 -0.01", "Te 1.87 -2.18 1.78", "Te -1.86 -2.18 1.78", "Te 1.87 -2.19 -1.79", "Te -1.87 -2.19 -1.79", "Mo 2.07 2.09 0.00", "Mo -2.08 2.10 0.00", "Mo 1.93 -4.26 -0.01", "Mo -1.93 -4.26 -0.01", "Te 0.00 -5.18 -1.71", "Te 0.00 -5.18 1.70", "Te 1.76 3.93 1.88", "Te 1.76 3.93 -1.89", "Te -1.76 3.93 1.88", "Te -1.76 3.93 -1.89", "Te 3.57 0.82 1.84", "Te -3.57 0.82 1.84", "Te 3.57 0.82 -1.84", "Te -3.57 0.82 -1.84", "Mo 3.67 -1.18 0.00", "Mo -3.67 -1.18 0.00"]}], "lowest_neutral_shapes_of_the_search": [{"method": "r²SCAN+rVV10, roughly, in the small cell", "above_the_lowest_eV": 0.0, "net_spin_μB": 4, "structure": "One Te lies 1.79 Å inwards and 0.20 Å sideways from a site of Te, with 2 Mo at 2.57 and 2.62 Å and 1 Fe at 2.61 Å. One Fe lies 0.76 Å sideways from a site of Mo, with 5 Te at 2.56 (×4) and 2.61 Å and 2 Mo at 2.94 and 2.99 Å. A site of Te is empty, and around it Mo–Mo is 4.33 Å, against 3.54 Å in the perfect sheet. Of the host's atoms, these have drawn together: Mo–Mo from 3.54 to 3.15 Å and Mo–Mo from 3.54 to 3.17 Å."}, {"method": "r²SCAN+rVV10, roughly, in the small cell", "above_the_lowest_eV": 0.3, "net_spin_μB": 2, "structure": "One Te lies 1.33 Å sideways from a site of Mo, with 2 Mo at 2.55 Å and 1 Fe at 2.62 Å. From it, that site's other neighbours are 4 Te at 3.54 (×2) and 3.56 (×2) Å. One Fe lies 1.29 Å sideways from a site of Mo, with 7 Te at 2.59 (×4), 2.62 and 3.23 (×2) Å and 2 Mo at 2.71 and 2.73 Å. A site of Te is empty, and around it Mo–Mo is 2.95 Å, against 3.54 Å in the perfect sheet. A site of Te is empty, and around it Mo–Mo is 2.95 Å, against 3.54 Å in the perfect sheet. Of the host's atoms, these have drawn together: Mo–Mo from 3.54 to 2.95 Å and Mo–Mo from 3.54 to 3.12 Å (×2)."}, {"method": "r²SCAN+rVV10, roughly, in the small cell", "above_the_lowest_eV": 0.35, "net_spin_μB": 2, "structure": "One Fe lies 0.12 Å along the normal and 0.34 Å sideways from a site of Mo, with 5 Te at 2.57 (×2), 2.60 (×2) and 2.64 Å and 2 Mo at 3.23 and 3.35 Å. A site of Te is empty, and around it Mo–Mo is 3.73 Å, against 3.54 Å in the perfect sheet. The two sites are 2.71 Å apart."}, {"method": "r²SCAN+rVV10, roughly, in the small cell", "above_the_lowest_eV": 0.67, "net_spin_μB": 0, "structure": "One Te lies 1.61 Å inwards and 0.26 Å sideways from a site of Te, with 1 Fe at 2.42 Å and 2 Mo at 2.58 and 2.60 Å. One Fe lies 0.06 Å along the normal and 0.67 Å sideways from a site of Mo, with 5 Te at 2.42, 2.46 (×2) and 2.57 (×2) Å and 3 Mo at 2.94 and 3.19 (×2) Å. A site of Te is empty, and around it Mo–Mo is 4.26 Å, against 3.54 Å in the perfect sheet."}], "run_times": ["r²SCAN+rVV10 single point in our DFT code (36 atoms): 14 s on 4 vCPUs (AMD EPYC).", "r²SCAN+rVV10 rough relaxations of the search, up to eight in turn, in our DFT code, 22 runs (35 atoms): 76 to 6,338 s each on 4 vCPUs (AMD EPYC, Intel Xeon).", "relaxations with a learned potential, and not DFT (35 atoms): 6 s on one shared H100.", "relaxations with the learned potential PET-MAD, and not DFT (35 atoms): 116 s on 16 vCPUs (AMD EPYC).", "r²SCAN+rVV10 single point in our DFT code, 7 runs (107 to 108 atoms): 46 to 562 s each on 16 vCPUs (AMD EPYC, Intel Xeon).", "r²SCAN+rVV10 relaxation in our DFT code, 28 runs (107 atoms): 210 to 1,480 s each on 16 vCPUs (AMD EPYC, AMD EPYC 9755, Intel Xeon).", "HSE06 single point in our DFT code (108 atoms): 14 s on one H100.", "HSE06 relaxation in our DFT code, 29 runs (107 atoms): 24 to 95 s each on one H100.", "HSE06 search for a lower electronic state in our DFT code, 8 runs (107 atoms): 67 to 256 s each on one H100.", "r²SCAN+rVV10 search for a lower electronic state in our DFT code, 8 runs (107 atoms): 1,025 to 4,077 s each on 16 vCPUs (AMD EPYC, AMD EPYC 9755, Intel Xeon).", "screened hybrid single point in our DFT code (108 atoms): 43 s on one H200.", "screened hybrid single point with a search for a lower electronic state in our DFT code, 5 runs (107 atoms): 182 to 213 s each on one H100.", "rev-vdW-DF2 single point in our DFT code (108 atoms): 26 s on 16 vCPUs (AMD EPYC).", "rev-vdW-DF2 relaxation with a search for a lower electronic state in our DFT code, 5 runs (107 atoms): 221 to 795 s each on 16 vCPUs (AMD EPYC, Intel Xeon).", "r²SCAN+rVV10 spin–orbit single point in our DFT code (108 atoms): 17 s on one H100.", "r²SCAN+rVV10 spin–orbit single point with a search for a lower electronic state in our DFT code, 5 runs (107 atoms): 80 to 101 s each on one H100."]}